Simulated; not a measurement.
{"formula": "ReIr3", "space_group": "P6_3/mmc", "property": "Bader charges", "method": {"name": "r²SCAN, with Bader's analysis of the density", "program": "our DFT code", "known_error": "In our tests on over 100 crystals, our DFT code's and VASP's mean charges of an element differed by 0.01 e in the median, and by about 0.3 e at most, in perchlorates, where our DFT code's match a calculation with all the electrons."}, "notes": ["A Bader charge is not an oxidation state: in a salt it's usually smaller, and in an alloy it also counts how the atoms share the space.", "Our own script averages the atoms' charges, and gives any maximum of the density on a bond between two like atoms of a non-metal or metalloid to those atoms.", "Electrons between the atoms, as in an electride, count as an atom's unless the density has a maximum there.", "The values leave out spin–orbit coupling."], "structure": {"cell": {"a": 5.49, "c": 4.367}, "sites": [["Re", "2c", "1/3", "2/3", 0.25], ["Ir", "6h", 0.8327, 0.6654, 0.25]], "relaxed_in": "r²SCAN", "starting_structure": "a calculated one from the Materials Project"}, "values": {"mean_charges_e": {"Re": 0.78, "Ir": -0.26}, "mean_basin_volumes_Å3": {"Re": 12.9, "Ir": 14.7}}, "ground_state": {"method": "r²SCAN", "program": "our DFT code", "energy_above_hull_meV_per_atom": 53, "magnetic_order": "none"}, "run_times": {"this_property": ["Our DFT code, r²SCAN single point with Bader charges (8 atoms, 891 k-points): 22 s on 4 vCPUs (Intel Xeon)."]}}